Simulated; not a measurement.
{"fragment": "Ru", "formula": "Ru", "covered_by": "O*, 10 in the cell, or 9.8 a nm²", "face": "Ru(0001)", "about": "Part of a network of reactions for the thermal atomic layer deposition of Ru on itself. The slab was cut from the crystal at rev-vdW-DF2's lattice (a = 2.711, c = 4.276 Å), and is 6.4 Å thick, with its lowest 50% of atoms held. In rev-vdW-DF2's tests of this slab with Cl, CO and an adatom, a finer k-mesh than the energies' moved an energy of adsorption by up to 0.01 eV (0.5%), a wider cell (where the site was the same) by 0.01 eV (0.6%), and more held layers by 0.07 eV (3.3%), where the percentages are of those energies' mean size.", "method": "Plane-wave PAW DFT in our DFT code. rev-vdW-DF2 made the structures and vibrations, from starts that learned potentials proposed, and r²SCAN+rVV10, optB88-vdW and RPBE are single points on those structures. optB88-vdW is close kin to rev-vdW-DF2, so their agreement shows little. RPBE has no dispersion, so it binds large fragments too weakly, to the slab and to each other. A star marks what is adsorbed. Energies are electronic, with no zero-point energy unless they say so. PET-MAD ran with D3 dispersion. The slab is Ru64, with its lowest 32 atoms held, in a cell of 1.02 nm² by 22.5 Å, with a dipole correction. Its k-mesh is 2×2 shifted for structures and 3×3 shifted for energies, which are extrapolated from a Gaussian smearing of 0.2 eV. Each energy had a search for lower electronic states. rev-vdW-DF2's also tested for a magnet, and the other methods have spin only where it found one. In a bond or a structure the slab's atoms are marked (s) and the layer's (l), and z is from the slab's highest atom under the layer alone. Atoms count as bonded within 1.22 times the sum of their covalent radii plus 0.1 Å, and hollows of different stacking aren't told apart. Wavenumbers are with the slab held still, so by the reduced mass the stretch of a bond to one of its atoms is too low, by up to about half where that atom is much the lighter. The layer is held still too, so the stretch of a heavy atom's bond to one of its light atoms can be several times too low. The layer's copies are spectators, and whatever the equation names is added to them. Every structure has that same count, which stay whole on the slab but are arranged anew, and its energy is taken against the layer alone, as its own search arranged it, which needn't be the lowest way. What is added can squeeze the spectators into the rest of a small cell, which can cost more than on a wide face at this coverage. Only a metal atom that is added, bare or in a complex, may bond to spectators, and not if one of its ligands is their like. Any other bond to one counts as another species, and so as another step. Whether such a layer would form, or last at a process's temperature, isn't tested here.", "the_layer_alone_in_rev-vdW-DF2": {"copies_by_their_bonds": {"O to 3 Ru": 10}}, "known_errors": ["Against 9 binding energies of H, O and small molecules on Ru, Rh and Ir, derived from measurements, the mean absolute error was 0.33 eV (29% of the mean size) in rev-vdW-DF2, 0.49 (43%) in r²SCAN+rVV10, 0.33 (29%) in optB88-vdW and 0.29 (25%) in RPBE. In rev-vdW-DF2, all of them were too strong. RPBE's error is mostly that of NH₃ and two alkanes, which it binds too weakly or not at all. In rev-vdW-DF2, 7 differences between them of over 0.2 eV (0.61 on average) were 25% off, and 100% had the right sign. So rev-vdW-DF2 missed our pass mark (0.2 eV and 25%, with differences under 50% off and 85% right in sign). Trends between faces are barely tested. No measured case had a halogen, a precursor or a large ligand, or was on Mo or a compound.", "That check is of clean faces. Among spectators only two values were checked, water's binding among O on Ru and CO's barrier to burning among O on Rh (with 0.44 of a layer, against the measured 0.5), and the mean absolute error was 0.18 eV (20% of the mean size) in rev-vdW-DF2, 0.33 (37%) in r²SCAN+rVV10, 0.18 (21%) in optB88-vdW and 0.27 (30%) in RPBE. These are too few for a pass.", "A lower arrangement may exist. A fragment that is no step's reactant has seldom had such a start.", "Of 161 random states and tops on covered faces, a search twice as long from another seed found one lower by over 0.1 eV for 29 (18%), by 1.12 eV at most, and only a higher one for 25. It found one for 1 of the 2 that had none.", "In 14 random cases with no spin in the narrower cells, VASP's r²SCAN+rVV10 gave the saddles' heights over their two ends within 0.008 eV of this program's on average (1.0% of their mean size), and 0.04 eV at worst."], "search": "The learned potential PET-MAD relaxed 72 starts, and then 32 changes to the lowest. Another learned potential relaxed the lowest again. DFT relaxed 2 of the proposed structures.", "reaction": "Ru(solid) → Ru*", "its_energy_eV": {"covered": {"rev-vdW-DF2": 2.04, "r²SCAN+rVV10": 2.1, "optB88-vdW": 1.94, "RPBE": 2.02, "range": "0.16 eV, 8% of their mean size (0.16 eV without RPBE)", "signs": "agree"}, "clean": {"rev-vdW-DF2": 1.34, "r²SCAN+rVV10": 1.37, "optB88-vdW": 1.26, "RPBE": 1.24}}, "rise_from_the_clean_face_eV": {"rev-vdW-DF2": 0.7, "r²SCAN+rVV10": 0.73, "optB88-vdW": 0.68, "RPBE": 0.79, "range": "0.11 eV, 15% of their mean size (0.05 eV without RPBE)", "signs": "agree"}, "in_rev-vdW-DF2": {"bonded": "Ru to 3 Ru; Ru to a spectator's O (×2)", "bonded_on_the_clean_face": "Ru to 3 Ru", "bonds_to_the_slab_Å": {"Ru1–Ru(s)": [2.31, 2.53, 2.56]}, "bader_charge_e": 0.67, "work_function_eV": {"the_layer_alone": 6.38, "with_it": 5.8}, "wavenumbers_cm-1": "134 215 251", "to_the_nearest_spectators_Å": ["Ru1–O(l) 1.98", "Ru1–O(l) 1.98", "Ru1–O(l) 3.14"], "structure_Å": "Ru1 0.00 0.00 1.73; Ru(s) -1.07 -0.68 -0.21; Ru(s) 1.79 -0.70 0.03; Ru(s) 0.35 1.78 -0.04; O(l) -0.95 1.72 1.54; O(l) 1.00 -1.70 1.60; O(l) 3.10 0.17 1.24"}, "run_times": ["a search for a fragment's layers with the learned potential PET-MAD (82 atoms): 707 s on 16 vCPUs (AMD EPYC).", "anneals by molecular dynamics, and relaxations with a learned potential, and not DFT (74 atoms): 107 s on one shared H100.", "relaxations with a learned potential, and not DFT, 2 runs (74 to 75 atoms): 1 s each on one shared H100.", "rev-vdW-DF2 relaxation of a slab in our DFT code, 7 runs (74 to 75 atoms): 36 to 439 s each on 16 vCPUs (AMD EPYC, Intel Xeon).", "rev-vdW-DF2 single point on a slab in our DFT code, with a search for lower electronic states, 3 runs (74 to 75 atoms): 18 to 239 s each on 16 vCPUs (AMD EPYC).", "a search for a fragment's poses with the learned potential PET-MAD (65 atoms): 34 s on 16 vCPUs (AMD EPYC).", "a search for a fragment's poses among spectators with the learned potential PET-MAD (75 atoms): 135 s on 16 vCPUs (AMD EPYC).", "r²SCAN+rVV10 single point on a slab in our DFT code, with a search for lower electronic states, 2 runs (74 to 75 atoms): 125 to 425 s each on 16 vCPUs (AMD EPYC, Intel Xeon).", "optB88-vdW single point on a slab in our DFT code, with a search for lower electronic states, 2 runs (74 to 75 atoms): 40 to 130 s each on 16 vCPUs (AMD EPYC, Intel Xeon).", "RPBE single point on a slab in our DFT code, with a search for lower electronic states, 2 runs (74 to 75 atoms): 33 to 37 s each on 16 vCPUs (AMD EPYC).", "rev-vdW-DF2 force constants of an adsorbate by finite differences in our DFT code (75 atoms): 101 s on 16 vCPUs (AMD EPYC)."]}